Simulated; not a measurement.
{"formula": "DyPdGe", "space_group": "Imm2", "property": "electric field gradients and quadrupole couplings", "method": {"name": "r²SCAN", "program": "our DFT code", "known_error": "In our tests on 74 crystals, 83 quadrupole couplings of various elements lay typically 10% from the measured ones, and within 25% four times in five, though small ones can be far off."}, "notes": ["The gradients are for atoms at rest. Vzz is the tensor's principal value of largest size. A coupling is the size of eQVzz/h, for the isotope's tabulated quadrupole moment Q (Stone, IAEA, INDC(NDS)-0833, 2021). A site's number counts its element's sites in the structure's order.", "In our tests on five metals of lanthanides with 4f in the core, each relaxed in both codes, our DFT code's and VASP's gradients at atoms other than the lanthanide and Pt differed by up to a quarter, and small ones and their asymmetries by more.", "Any hyperfine field from the 4f moments of Dy is left out.", "The remaining notes are on the crystal's structure and ground state.", "Dy is calculated as trivalent, with its 4f electrons held in the core, so their moment and levels are left out. Its PAW file is pslibrary's, regenerated with an added f projector that was set by agreement with VASP."], "caution": "Some of these results are doubtful; see the notes after them.", "values": {"sites": {"Dy1": {"Vzz_1e21_V_per_m2": null}, "Dy2": {"Vzz_1e21_V_per_m2": null}, "Dy3": {"Vzz_1e21_V_per_m2": null}, "Dy4": {"Vzz_1e21_V_per_m2": null}, "Pd1": {"Vzz_1e21_V_per_m2": 14.6, "asymmetry": 0.12, "isotope": "105Pd", "quadrupole_coupling_size_MHz": 233, "highest_NQR_line_MHz": 69.7}, "Pd2": {"Vzz_1e21_V_per_m2": 9.73, "asymmetry": 0.19, "isotope": "105Pd", "quadrupole_coupling_size_MHz": 155, "highest_NQR_line_MHz": 46.3}, "Pd3": {"Vzz_1e21_V_per_m2": 4.23, "asymmetry": 0.32, "isotope": "105Pd", "quadrupole_coupling_size_MHz": 67.5, "highest_NQR_line_MHz": 19.8}, "Ge1": {"Vzz_1e21_V_per_m2": 9.09, "asymmetry": 0.04, "Vzz_axis": "at 73° to its shortest bond (to Pd)", "isotope": "73Ge", "quadrupole_coupling_size_MHz": 43.1, "highest_NQR_line_MHz": 7.18}, "Ge2": {"Vzz_1e21_V_per_m2": 5.0, "asymmetry": 0.07, "Vzz_axis": "at 77° to its shortest bond (to Pd)", "isotope": "73Ge", "quadrupole_coupling_size_MHz": 23.7, "highest_NQR_line_MHz": 3.95}, "Ge3": {"Vzz_1e21_V_per_m2": 10.2, "asymmetry": 0.21, "Vzz_axis": "towards a neighbouring Ge", "isotope": "73Ge", "quadrupole_coupling_size_MHz": 48.2, "highest_NQR_line_MHz": 8.01}}}, "structure": {"cell": {"a": 4.374, "b": 20.967, "c": 7.572}, "sites": [["Dy", "2a", 0, 0, 0], ["Dy", "2b", 0, 0.5, 0.0812], ["Dy", "4d", 0, 0.1664, 0.0822], ["Dy", "4d", 0, 0.3326, 0.0081], ["Pd", "4d", 0, 0.0726, 0.371], ["Pd", "4d", 0, 0.2337, 0.7152], ["Pd", "4d", 0, 0.3955, 0.3749], ["Ge", "4d", 0, 0.0928, 0.7034], ["Ge", "4d", 0, 0.2646, 0.3859], ["Ge", "4d", 0, 0.4355, 0.7023]], "relaxed_in": "r²SCAN", "starting_structure": "a calculated one from the Materials Project"}, "ground_state": {"method": "r²SCAN", "program": "our DFT code", "energy_above_hull_meV_per_atom": 0, "magnetic_order_without_4f_moments": "none"}, "notes_on_the_results": {"notes": ["In 10²¹ V/m², Vzz comes out as −3.2 (asymmetry 0.90) at Dy1, +3.35 (asymmetry 0.10) at Dy2, +0.95 (asymmetry 0.30) at Dy3 and +4.78 (asymmetry 0.49) at Dy4. That isn't given as a value, since the 4f electrons are frozen as a round shell, which leaves out their own gradient.", "By Löwdin's projections, Ge1's p orbital along the axis of Vzz holds 0.98 electrons, and the two across it 1.10 each on average; Ge2's p orbital along the axis of Vzz holds 1.05 electrons, and the two across it 1.10 each on average; Ge3's p orbital along the axis of Vzz holds 0.89 electrons, and the two across it 1.11 each on average. These counts move charge from anions to cations, so they compare only between sites with like neighbours, and to about 0.03 electron. In our tests such counts followed large changes of a gradient, but not always those of about 10%.", "The gradient at Pd1, Pd2 and Pd3 is what is left of large parts that cancel. In our repeats of gradients over 0.3 × 10²¹ V/m² that passed our other checks, our DFT code's and VASP's sizes differed by over a quarter at 3 of 36 sites of Pd and 12 of 55 of Pt.", "At Pd1, Pd2 and Pd3, a coarser mesh of k-points may change the gradient by up to a quarter, or by 0.04 × 10²¹ V/m² where it is small.", "Where the asymmetry is near 1, Vzz's sign and axis say little."]}, "run_times": {"this_property": ["Our DFT code, r²SCAN single point with electric field gradients, 2 runs (18 atoms): 31 s (288 k-points) and 75 s (675 k-points) on 16 vCPUs (AMD EPYC).", "Our DFT code, r²SCAN single point (18 atoms, 288 k-points): 54 s on 16 vCPUs (AMD EPYC).", "Together these used 43 vCPU-minutes."]}}